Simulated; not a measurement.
{"formula": "YNi2Al2", "space_group": "I4/mmm", "property": "plasma frequency and Fermi velocity", "method": {"name": "r²SCAN", "program": "The DFT code and BoltzTraP2 26.3.1", "known_error": "In our tests on 28 metals, its plasma frequencies missed the measured ones by 13% in the median and were mostly too high, most of all in the magnets Fe and FeSn, at 1.7 and 2.6 times the measured."}, "notes": ["BoltzTraP2 interpolated the bands from 2044 irreducible k-points. The sums over the Fermi surface are at 300 K, without spin–orbit coupling. The plasma frequency is Drude's, unscreened. All electrons are taken to have one mean free path λ, which isn't calculated. Correlations that make electrons heavier are left out.", "These are the figures of the magnetic order that is given, and can change much with that order.", "The remaining notes are on the crystal's structure and ground state.", "Another structure of this formula, one from OQMD in space group I4/mmm too but with its atoms arranged differently, lies 6 meV per atom below the crystal."], "caution": "The crystal's structure or ground state is in some doubt; see the notes after the results.", "structure": {"cell": {"a": 4.056, "c": 19.75}, "sites": [["Y", "4e", 0, 0, 0.1284], ["Ni", "4d", 0, 0.5, 0.25], ["Ni", "4e", 0, 0, 0.4332], ["Al", "4c", 0, 0.5, 0], ["Al", "4e", 0, 0, 0.3125]], "relaxed_in": "r²SCAN", "starting_structure": "a calculated one from the Alexandria database"}, "values": {"plasma_frequency_eV": 5.04, "rms_fermi_velocity_1e5_m_per_s": 4.7, "resistivity_times_mean_free_path_1e-16_ohm_m2": 9.84, "lowest_plasma_frequency_eV": 4.54, "highest_plasma_frequency_eV": 5.27, "resistivity_times_mean_free_path_along_best_axis_1e-16_ohm_m2": 8.72, "resistivity_times_mean_free_path_along_worst_axis_1e-16_ohm_m2": 13.3, "spin_polarisation_of_current_percent": 14}, "ground_state": {"method": "r²SCAN", "program": "dft", "energy_above_hull_meV_per_atom": 52, "magnetic_order": "ferromagnetic", "kind_of_order_is_decided_in_this_method": false}, "notes_on_the_results": {"notes": ["The plasma frequency is 5.27 eV in the ab plane and 4.54 along c, with a root mean square of 5.04.", "The resistivity times λ is 8.72 × 10⁻¹⁶ Ω m² in the ab plane and 13.3 along c, with a harmonic mean of 9.84.", "The mean plasma frequency is 3.80 eV for the majority spin and 3.31 eV for the minority spin, which add in squares. In these sums the two spins have 0.37 and 0.34 states per eV and atom, with root-mean-square velocities of 4.91 and 4.46 × 10⁵ m/s. With one relaxation time, the current's spin polarisation is 14%, in favour of the majority spin.", "The remaining notes are on the crystal's structure and ground state.", "The magnetic order is undecided, since the lowest states are too close to rank with confidence. DFT often gives a metal weak moments that the real one lacks, so this one's may not be real."]}, "run_times": {"this_property": ["r²SCAN single point with band energies, 13 runs (10 atoms, 576 k-points, spin-polarised): from 15 s (bands at 157 k-points) to 50 s (bands at 459 k-points) on 16 vCPUs (Intel Xeon), summing to 7.2 min.", "BoltzTraP2, band interpolation and Boltzmann transport, 5 runs (10 atoms, 21 bands): from 10 s (60 irreducible k-points) to 38 s (2,044 irreducible k-points) on 4 vCPUs (Intel Xeon), summing to 83 s.", "Together these used 2.0 vCPU-hours."]}}